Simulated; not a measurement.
{"series": "On amorphous AlOF, one Al atom takes one acac after another", "what_changes": "their number", "about": "These values are gathered from the members' own records, and the series may have further members that aren't given here. A pair of members is compared in the methods that have both. The methods disagree on it if two put it in opposite orders, each by more than any stated margin, and it's otherwise too close to tell if one is within that margin. Signs are counted likewise. A percentage is null where the mean size is within the margin. Agreement between methods doesn't show that they're right.", "quantities": [{"quantity": "the energy of the whole removal from this site, in eV", "methods_and_checks": ["A model of a step in thermal atomic layer etching. Materials and reagents are varied systematically, so this pair needn't be a known or workable etch. Each value is the energy of its equation's right side less the left, so a large positive one is a very unfavourable step. What isn't in square brackets is a gas. Each gas is the one written molecule, though some would condense or form dimers, as those of Al and Ga do strongly. Plane-wave PAW DFT, with no zero-point terms. Learned potentials proposed the structures, r²SCAN+rVV10 converged them, and any other method is a single point on those. RPBE has no dispersion term, so can put a state that dispersion binds, as it does a large adsorbed molecule, far too high. This sort missed our check against the temperatures at which chlorosilanes and TiCl₄ begin to etch fluoride powders, which tests only an order. Over 17 cases, the energy of an atom's whole removal from one flat face in r²SCAN+rVV10 put 28 of 38 like pairs (74%) in the measured order, where the mark was 75% and chance gives 50%. Those cases rest on seven slabs, and no other ligand or sort of surface was tested. With two or more ligands on the atom, one search alone can miss a far lower form. "], "members": [{"member": "1", "note": "[surface] + Hacac → [vacancy] + AlF₂(acac) + HF. It starts from a rebuilt surface, 0.21 eV below the prepared one in r²SCAN+rVV10, in which the Al atom has 4 F and 2 O as neighbours. An O and an F have also traded sites about 5 Å from that atom, which gives 0.05 eV of that gain. Around the vacancy, 1 of the surface's own O has changed site. That state's energy includes this, on which the methods can differ much. In r²SCAN+rVV10 the vacancy can heal by 0.8 eV. Its own record lists a doubt.", "r²SCAN+rVV10": 4.37, "HSE06-D3(BJ)": 4.04, "rev-vdW-DF2": 3.55, "RPBE": 1.91, "ωB97M-V": 4.2}, {"member": "2", "note": "[surface] + 2 Hacac → [vacancy] + AlF(acac)₂ + 2 HF. It starts from a rebuilt surface, 0.21 eV below the prepared one in r²SCAN+rVV10, in which the Al atom has 4 F and 2 O as neighbours. An O and an F have also traded sites about 5 Å from that atom, which gives 0.05 eV of that gain. Around the vacancy, 1 of the surface's own O has changed site. That state's energy includes this, on which the methods can differ much. In r²SCAN+rVV10 the vacancy can heal by 0.8 eV. Its own record lists a doubt.", "r²SCAN+rVV10": 4.46, "HSE06-D3(BJ)": 4.14, "rev-vdW-DF2": 3.72, "RPBE": 2.28, "ωB97M-V": 4.23}, {"member": "3", "note": "[surface] + 3 Hacac → [vacancy] + Al(acac)₃ + 3 HF. It starts from a rebuilt surface, 0.21 eV below the prepared one in r²SCAN+rVV10, in which the Al atom has 4 F and 2 O as neighbours. An O and an F have also traded sites about 5 Å from that atom, which gives 0.05 eV of that gain. Around the vacancy, 1 of the surface's own O has changed site. That state's energy includes this, on which the methods can differ much. In r²SCAN+rVV10 the vacancy can heal by 0.8 eV. Its own record lists a doubt.", "r²SCAN+rVV10": 4.35, "HSE06-D3(BJ)": 4.06, "rev-vdW-DF2": 3.69, "RPBE": 2.59, "ωB97M-V": 4.07}], "agreement": {"margin": 0.03, "all methods but RPBE": {"on_each_member's_sign": {"agree": 3, "disagree": 0}, "on_each_pair's_order": {"agree": 0, "disagree": 1, "too_close_to_tell": 2}}, "all methods": {"on_each_member's_sign": {"agree": 3, "disagree": 0}, "on_each_pair's_order": {"agree": 0, "disagree": 2, "too_close_to_tell": 1}}, "HSE06-D3(BJ) against r²SCAN+rVV10": {"on_each_member's_sign": {"agree": 3, "disagree": 0}, "on_each_pair's_order": {"agree": 2, "disagree": 0, "too_close_to_tell": 1}, "mean_difference": -0.313, "mean_absolute_difference_as_percent_of_the_mean_size": 7.1, "mean_absolute_difference_in_changes_between_members_as_percent_of_their_mean_size": 36.4}, "rev-vdW-DF2 against r²SCAN+rVV10": {"on_each_member's_sign": {"agree": 3, "disagree": 0}, "on_each_pair's_order": {"agree": 1, "disagree": 0, "too_close_to_tell": 2}, "mean_difference": -0.74, "mean_absolute_difference_as_percent_of_the_mean_size": 16.8, "mean_absolute_difference_in_changes_between_members_as_percent_of_their_mean_size": 145.5}, "ωB97M-V against r²SCAN+rVV10": {"on_each_member's_sign": {"agree": 3, "disagree": 0}, "on_each_pair's_order": {"agree": 1, "disagree": 0, "too_close_to_tell": 2}, "mean_difference": -0.227, "mean_absolute_difference_as_percent_of_the_mean_size": 5.2, "mean_absolute_difference_in_changes_between_members_as_percent_of_their_mean_size": 100.0}, "RPBE against r²SCAN+rVV10": {"on_each_member's_sign": {"agree": 3, "disagree": 0}, "on_each_pair's_order": {"agree": 1, "disagree": 1, "too_close_to_tell": 1}, "mean_difference": -2.13, "mean_absolute_difference_as_percent_of_the_mean_size": 48.6, "mean_absolute_difference_in_changes_between_members_as_percent_of_their_mean_size": 636.4}}}, {"quantity": "the energy of the whole removal from this site by that reagent, in eV", "methods_and_checks": ["A model of a step in thermal atomic layer etching. Materials and reagents are varied systematically, so this pair needn't be a known or workable etch. Each value is the energy of its equation's right side less the left, so a large positive one is a very unfavourable step. What isn't in square brackets is a gas. Each gas is the one written molecule, though some would condense or form dimers, as those of Al and Ga do strongly. Plane-wave PAW DFT, with no zero-point terms. Learned potentials proposed the structures, r²SCAN+rVV10 converged them, and any other method is a single point on those. RPBE has no dispersion term, so can put a state that dispersion binds, as it does a large adsorbed molecule, far too high. This sort missed our check against the temperatures at which chlorosilanes and TiCl₄ begin to etch fluoride powders, which tests only an order. Over 17 cases, the energy of an atom's whole removal from one flat face in r²SCAN+rVV10 put 28 of 38 like pairs (74%) in the measured order, where the mark was 75% and chance gives 50%. Those cases rest on seven slabs, and no other ligand or sort of surface was tested. With two or more ligands on the atom, one search alone can miss a far lower form. "], "members": [{"member": "1", "note": "[surface] + Sn(acac)₂ → [vacancy] + AlF₂(acac) + SnF(acac). It starts from a rebuilt surface, 0.21 eV below the prepared one in r²SCAN+rVV10, in which the Al atom has 4 F and 2 O as neighbours. An O and an F have also traded sites about 5 Å from that atom, which gives 0.05 eV of that gain. Around the vacancy, 1 of the surface's own O has changed site. That state's energy includes this, on which the methods can differ much. In r²SCAN+rVV10 the vacancy can heal by 0.8 eV. Its own record lists a doubt.", "r²SCAN+rVV10": 4.14, "HSE06-D3(BJ)": 3.81, "rev-vdW-DF2": 3.29, "RPBE": 1.34, "ωB97M-V": 4.05}, {"member": "2", "note": "[surface] + 2 Sn(acac)₂ → [vacancy] + AlF(acac)₂ + 2 SnF(acac). It starts from a rebuilt surface, 0.21 eV below the prepared one in r²SCAN+rVV10, in which the Al atom has 4 F and 2 O as neighbours. An O and an F have also traded sites about 5 Å from that atom, which gives 0.05 eV of that gain. Around the vacancy, 1 of the surface's own O has changed site. That state's energy includes this, on which the methods can differ much. In r²SCAN+rVV10 the vacancy can heal by 0.8 eV. Its own record lists a doubt.", "r²SCAN+rVV10": 4.0, "HSE06-D3(BJ)": 3.68, "rev-vdW-DF2": 3.2, "RPBE": 1.15, "ωB97M-V": 3.94}, {"member": "3", "note": "[surface] + 3 Sn(acac)₂ → [vacancy] + Al(acac)₃ + 3 SnF(acac). It starts from a rebuilt surface, 0.21 eV below the prepared one in r²SCAN+rVV10, in which the Al atom has 4 F and 2 O as neighbours. An O and an F have also traded sites about 5 Å from that atom, which gives 0.05 eV of that gain. Around the vacancy, 1 of the surface's own O has changed site. That state's energy includes this, on which the methods can differ much. In r²SCAN+rVV10 the vacancy can heal by 0.8 eV. Its own record lists a doubt.", "r²SCAN+rVV10": 3.67, "HSE06-D3(BJ)": 3.38, "rev-vdW-DF2": 2.9, "RPBE": 0.89, "ωB97M-V": 3.63}], "agreement": {"margin": 0.03, "all methods but RPBE": {"on_each_member's_sign": {"agree": 3, "disagree": 0}, "on_each_pair's_order": {"agree": 3, "disagree": 0}}, "all methods": {"on_each_member's_sign": {"agree": 3, "disagree": 0}, "on_each_pair's_order": {"agree": 3, "disagree": 0}}, "HSE06-D3(BJ) against r²SCAN+rVV10": {"on_each_member's_sign": {"agree": 3, "disagree": 0}, "on_each_pair's_order": {"agree": 3, "disagree": 0}, "mean_difference": -0.313, "mean_absolute_difference_as_percent_of_the_mean_size": 8.0, "mean_absolute_difference_in_changes_between_members_as_percent_of_their_mean_size": 8.5}, "rev-vdW-DF2 against r²SCAN+rVV10": {"on_each_member's_sign": {"agree": 3, "disagree": 0}, "on_each_pair's_order": {"agree": 3, "disagree": 0}, "mean_difference": -0.807, "mean_absolute_difference_as_percent_of_the_mean_size": 20.5, "mean_absolute_difference_in_changes_between_members_as_percent_of_their_mean_size": 17.0}, "ωB97M-V against r²SCAN+rVV10": {"on_each_member's_sign": {"agree": 3, "disagree": 0}, "on_each_pair's_order": {"agree": 3, "disagree": 0}, "mean_difference": -0.0633, "mean_absolute_difference_as_percent_of_the_mean_size": 1.6, "mean_absolute_difference_in_changes_between_members_as_percent_of_their_mean_size": 10.6}, "RPBE against r²SCAN+rVV10": {"on_each_member's_sign": {"agree": 3, "disagree": 0}, "on_each_pair's_order": {"agree": 3, "disagree": 0}, "mean_difference": -2.81, "mean_absolute_difference_as_percent_of_the_mean_size": 71.4, "mean_absolute_difference_in_changes_between_members_as_percent_of_their_mean_size": 14.9}}}]}